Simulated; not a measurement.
{"formula": "Zr3TiSe8", "space_group": "R-3m", "property": "effective masses", "method": {"name": "r²SCAN+rVV10 without spin–orbit coupling or phonons, as the bare bands' conductivity masses, averaged over each edge's carriers at 300 K", "program": "The DFT code and BoltzTraP2 26.3.1"}, "notes": ["A carrier's mass is the harmonic mean over directions.", "The distance to the next band is the least at one k-point, among the states within 0.1 eV of the edge."], "caution": "Some of these results are doubtful; see the notes after them.", "values": {"electron_mass_mₑ": 0.63, "electron_masses_by_direction_mₑ": {"in the ab plane": 0.49, "along c": 1.5}, "electron_density_of_states_mass_mₑ": 0.71, "effective_density_of_conduction_states_at_300_K_per_cm3": 1.5e+19, "conduction_bottom_at": "Γ", "distance_to_the_next_conduction_band_eV": 0.05, "hole_mass_mₑ": 0.3, "hole_masses_by_direction_mₑ": {"in the ab plane": 0.21, "along c": 2.9}, "hole_density_of_states_mass_mₑ": 0.78, "effective_density_of_valence_states_at_300_K_per_cm3": 1.7e+19, "valence_top_at": "Γ", "distance_to_the_next_valence_band_eV": 0.0}, "structure": {"cell": {"a": 7.473, "c": 18.978}, "sites": [["Zr", "9d", 0.5, 0, 0.5], ["Ti", "3b", 0, 0, 0.5], ["Se", "6c", 0, 0, 0.2503], ["Se", "18h", 0.1606, 0.8394, 0.5813]], "relaxed_in": "r²SCAN+rVV10", "starting_structure": "a calculated one from the Alexandria database"}, "ground_state": {"method": "r²SCAN+rVV10", "program": "dft", "energy_above_hull_meV_per_atom": 25, "magnetic_order": "none"}, "notes_on_the_results": {"notes": ["Two bands meet at the valence top.", "The gap of these bands, 0.23 eV, is well under HSE06's with spin–orbit coupling, 0.41, so a light band's mass is probably too light.", "The remaining notes are on the crystal's structure and ground state.", "The crystal's relaxation began in space group C2/m with 12 atoms in the primitive cell, and ended within 0.03 Å of the higher symmetry of space group R-3m.", "In r²SCAN+rVV10, a gap as narrow as this crystal's is often half the real one, or less."], "on_the_method": {"known_error": "These bands' gap is far from HSE06's, which our tests don't cover, and a light band's mass can then be off by a factor of two or more."}}, "run_times": {"this_property": ["r²SCAN+rVV10 single point with band energies, 6 runs (12 atoms, 72 k-points): from 13 s (bands at 56 k-points) to 31 s (bands at 260 k-points) on 16 vCPUs (AMD EPYC), summing to 2.5 min.", "BoltzTraP2, band interpolation and Boltzmann transport (12 atoms, 6 bands, 736 irreducible k-points): 29 s on 4 vCPUs (Intel Xeon).", "Together these used 41 vCPU-minutes."]}}